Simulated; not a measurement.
{"material": "amorphous SiO₂/largely crystalline HfO₂ with an oxide layer of 75% In and 25% Ho", "family": "dipole layers between amorphous silica and largely crystalline hafnia", "design": {"dopant": "Ho", "codopant": "In", "share": 75}, "added_cations_1e14_per_cm2": {"Ho": 1.81, "In": 5.44}, "method": "Learned potentials made this structure. NEP89 quenched the two films, and PET-MAD relaxed them, and then, with every mass set to 25 u, melted the middle of the stack at 5000 K, held it at 3200 K for 4.5 ps, cooled it to 1400 K in 9 ps and then to 100 K, and relaxed it. r²SCAN in our DFT code at 500 eV (PAW, Γ point, dipole correction) then relaxed it for up to 12 steps, towards 0.12 eV/Å. Atoms tagged 0 stayed where the potentials put them, and those tagged 2 moved as one body. The undoped stacks' and crystalline oxides' values were calculated beforehand in our DFT code, with the same PAW files. A threshold shift is the vacuum step of a blank, which is the same stack with a layer of HfO₂, less this stack's. The learned potential is poor for open 4f shells, so it melted Y in place of Ho, and only the DFT relaxation tells the two apart. There Ho is trivalent, with its 4f electrons held in the core, so their levels are left out of the gap.", "check_against_measurements": "This method missed its check: for six elements, differences between mean shifts were 0.32 V off, where 0.25 was allowed and predicting no change gives 0.44. That supports a large change's direction, and not its size. The other quantities are unchecked. No measured shift was compared for Ho. No measured shift was compared for In.", "limits": "There is no silicon channel, gate metal or fixed charge, and the layer was put at the interface by hand. The potentials have no explicit long-range electrostatics. PET-MAD's energies favour large dipoles more than r²SCAN's do, so it probably exaggerates differences between layers. The slab's free faces can set its gap. The melt's height is fixed by an assumed volume for each oxide, which the added thickness mostly repeats.", "note": "This is one small glass. Its step scatters from glass to glass by 0.6 to 1.2 V, depending on the layer, so only the mean of many is a prediction. A state's shares are as our DFT code divides it among the atoms, and another division would give other shares.", "caution": "Some of these results are doubtful; see the notes after them.", "zero_of_the_shifts": "The blank only adds HfO₂ to HfO₂, which should shift nothing, yet its vacuum step lies 0.26 ± 0.05 V from that of the stack with no layer, for an unknown cause. So the zero of these shifts is unsure by about that much, and those from the blank were mostly more negative than the measured ones. This layer's mean shift is negative from the blank and positive from the stack with no layer, so the calculation doesn't show which way it moves a threshold.", "threshold_shift_of_all_cells_V": {"mean": -0.193, "standard_error": 0.067, "cells": 126, "mean_from_the_stack_with_no_layer": 0.059}, "r2SCAN": {"vacuum_step_hafnia_less_silica_eV": -1.951, "slab_gap_eV": 3.549, "highest_filled_state_shares": {"Si": 0.0, "O": 0.95, "Hf": 0.03, "In": 0.01, "Ho": 0.0}, "lowest_empty_state_shares": {"Si": 0.06, "O": 0.53, "Hf": 0.02, "In": 0.38, "Ho": 0.01}, "threshold_shift_V": 0.533, "largest_force_left_eV_per_angstrom": 0.058, "dopants": {"Ho": {"effective_coordination_number": 5.34, "oxygen_bond_angstrom": 2.259, "share_of_its_oxygens_on_Si": 0.75, "share_of_its_oxygens_on_Hf": 0.58}, "In": {"effective_coordination_number": 4.62, "oxygen_bond_angstrom": 2.128, "share_of_its_oxygens_on_Si": 0.54, "share_of_its_oxygens_on_Hf": 0.58}}, "Si_O_Si_bridges": 39, "oxygens_on_one_Si": 19, "O_O_bonds": 0}, "structure_from_the_learned_potentials": {"cell_angstrom": [10.5, 10.5, 29.0], "elements": "Si O O Si Si Si Si O O Si Si O Si O O O O O O Si O O Si O O O O Si O Si O Si O O O O O O Si O O O Si O Si O Si Si O Si O Si Si O O Si O O O O O O O Si O Si O O O O O O O O O Hf Hf Hf O O O Hf O Hf O Hf O Hf Hf Hf O O O Hf O O Hf Hf O O Hf Hf O O O Hf O O Hf O O Hf O O O O O Hf Hf O O Hf O O Hf O O Hf Hf O O O O O O O O O O O Hf O O O O In In O O In O In Ho O Ho O In O O O O In O O", "tags": "00011000001101010111011001100101111101110100111110001101111001001010101012121222221222212211211211212121112211121121212211221222211121121121112211111111111111111111", "positions_angstrom": [[0.76, 0.581, 6.091], [4.452, 4.374, 8.257], [8.65, 3.185, 6.98], [3.286, 6.062, 11.266], [8.392, 5.206, 10.149], [4.683, 7.5, 6.791], [5.706, 1.906, 6.184], [0.191, 9.733, 6.798], [2.17, 0.05, 5.439], [8.631, 1.666, 6.391], [3.577, 6.669, 16.044], [4.345, 7.19, 10.617], [9.533, 9.768, 7.94], [5.019, 3.676, 14.87], [4.379, 6.017, 6.178], [6.03, 4.852, 12.83], [1.183, 1.844, 7.016], [0.163, 0.876, 11.956], [4.832, 6.249, 15.102], [6.859, 3.63, 12.095], [5.341, 3.475, 5.919], [5.286, 9.758, 9.433], [5.764, 5.095, 14.453], [3.704, 10.429, 7.694], [3.813, 7.754, 8.146], [2.363, 8.856, 12.734], [10.322, 2.235, 14.241], [9.352, 4.511, 7.584], [2.787, 3.875, 6.28], [9.135, 3.375, 14.214], [4.206, 8.718, 5.8], [7.559, 9.203, 14.628], [10.204, 10.05, 9.427], [7.297, 5.516, 14.897], [8.22, 3.241, 12.895], [8.28, 3.184, 15.573], [7.197, 1.58, 5.641], [3.005, 9.446, 10.34], [3.568, 3.514, 9.344], [0.587, 6.969, 13.354], [8.646, 0.603, 7.634], [3.52, 4.538, 10.616], [1.56, 3.396, 7.228], [2.054, 3.38, 8.773], [4.125, 8.487, 9.602], [8.715, 8.238, 15.28], [1.189, 7.861, 12.145], [1.165, 1.485, 13.13], [1.829, 6.836, 11.02], [7.62, 7.162, 7.939], [9.89, 1.242, 5.398], [4.726, 0.668, 8.724], [3.255, 9.942, 11.897], [1.962, 3.025, 13.198], [8.622, 8.436, 7.936], [9.884, 10.215, 11.04], [7.508, 6.476, 9.441], [4.076, 1.933, 9.662], [2.299, 5.62, 15.792], [9.582, 4.357, 9.18], [0.354, 4.46, 6.949], [10.405, 8.763, 11.672], [4.675, 0.869, 5.464], [4.265, 4.461, 6.633], [8.313, 10.477, 11.13], [3.661, 10.243, 6.069], [8.996, 5.812, 11.491], [8.454, 5.859, 7.355], [7.256, 4.067, 10.589], [5.608, 1.663, 7.801], [5.912, 2.271, 12.185], [6.298, 7.531, 7.052], [2.602, 4.898, 19.624], [6.696, 1.34, 23.6], [8.011, 7.822, 19.416], [5.258, 1.339, 22.074], [0.754, 1.816, 16.199], [0.014, 4.835, 22.07], [6.371, 10.088, 21.787], [9.141, 4.834, 23.538], [3.845, 6.595, 21.594], [0.008, 1.339, 22.071], [3.272, 5.713, 12.84], [5.256, 8.341, 22.08], [3.843, 10.092, 21.592], [7.844, 10.088, 23.172], [9.103, 3.079, 21.586], [2.93, 2.846, 19.731], [7.846, 6.587, 23.172], [7.847, 3.084, 23.17], [1.456, 0.631, 14.549], [10.188, 4.838, 19.959], [3.885, 8.344, 23.552], [1.64, 4.776, 17.649], [7.906, 4.159, 18.472], [9.096, 6.589, 21.587], [9.871, 6.753, 19.317], [4.399, 10.145, 19.143], [1.444, 8.34, 23.599], [8.975, 9.829, 17.832], [2.594, 6.589, 23.176], [6.231, 3.005, 19.089], [6.38, 3.088, 21.779], [10.373, 1.163, 19.965], [9.27, 6.741, 17.397], [9.63, 2.959, 19.086], [1.13, 3.087, 21.779], [6.702, 4.835, 23.6], [1.036, 10.2, 19.043], [3.129, 8.149, 15.752], [6.221, 2.38, 17.168], [2.596, 3.087, 23.173], [9.635, 1.839, 17.333], [1.328, 0.119, 17.094], [1.123, 6.589, 21.786], [2.665, 8.895, 19.077], [1.121, 10.09, 21.786], [8.306, 5.049, 16.704], [2.592, 10.09, 23.176], [9.137, 8.339, 23.542], [4.917, 8.079, 19.909], [4.344, 2.366, 16.403], [3.887, 1.34, 23.548], [3.852, 3.086, 21.59], [3.072, 6.906, 19.45], [6.372, 6.59, 21.788], [1.45, 4.836, 23.599], [0.008, 8.34, 22.072], [5.263, 4.836, 22.075], [4.199, 1.136, 14.79], [2.34, 3.019, 16.282], [6.772, 6.426, 17.361], [9.093, 10.09, 21.585], [5.585, 4.788, 19.985], [5.112, 1.458, 19.981], [6.697, 8.338, 23.602], [1.23, 2.952, 18.623], [4.078, 0.465, 17.309], [1.444, 1.342, 23.6], [2.575, 0.868, 19.623], [7.807, 8.265, 17.259], [0.084, 8.53, 19.969], [3.89, 4.838, 23.544], [9.137, 1.334, 23.545], [6.618, 9.355, 15.964], [8.063, 10.183, 19.715], [6.336, 6.583, 19.371], [6.357, 9.843, 18.537], [7.836, 1.787, 19.401], [4.036, 2.389, 13.118], [9.915, 4.822, 14.277], [6.751, 0.088, 12.356], [7.751, 1.0, 16.571], [2.631, 0.927, 12.256], [8.824, 6.742, 13.377], [4.788, 10.063, 12.304], [3.012, 10.091, 15.63], [3.833, 6.404, 17.666], [7.212, 8.519, 13.213], [7.802, 0.305, 14.314], [1.242, 6.64, 18.46], [1.545, 5.119, 13.85], [4.172, 3.246, 18.275], [10.268, 4.384, 17.172]]}, "structure_after_r2SCAN": {"cell_angstrom": [10.5, 10.5, 29.0], "elements": "Si O O Si Si Si Si O O Si Si O Si O O O O O O Si O O Si O O O O Si O Si O Si O O O O O O Si O O O Si O Si O Si Si O Si O Si Si O O Si O O O O O O O Si O Si O O O O O O O O O Hf Hf Hf O O O Hf O Hf O Hf O Hf Hf Hf O O O Hf O O Hf Hf O O Hf Hf O O O Hf O O Hf O O Hf O O O O O Hf Hf O O Hf O O Hf O O Hf Hf O O O O O O O O O O O Hf O O O O In In O O In O In Ho O Ho O In O O O O In O O", "tags": "00011000001101010111011001100101111101110100111110001101111001001010101012121222221222212211211211212121112211121121212211221222211121121121112211111111111111111111", "positions_angstrom": [[0.76, 0.581, 6.091], [4.452, 4.374, 8.257], [8.65, 3.185, 6.98], [3.327, 6.009, 11.224], [8.347, 5.144, 10.082], [4.683, 7.5, 6.791], [5.706, 1.906, 6.184], [0.191, 9.733, 6.798], [2.17, 0.05, 5.439], [8.631, 1.666, 6.391], [3.67, 6.38, 15.854], [4.385, 7.143, 10.592], [9.533, 9.768, 7.94], [5.126, 3.412, 14.717], [4.379, 6.017, 6.178], [6.042, 4.591, 12.659], [1.183, 1.844, 7.016], [0.211, 0.735, 11.848], [4.937, 5.996, 14.923], [6.9, 3.402, 11.904], [5.341, 3.475, 5.919], [5.281, 9.756, 9.448], [5.846, 4.834, 14.28], [3.704, 10.429, 7.694], [3.813, 7.754, 8.146], [2.338, 8.716, 12.698], [10.408, 2.031, 14.078], [9.352, 4.511, 7.584], [2.787, 3.875, 6.28], [9.181, 3.118, 14.004], [4.206, 8.718, 5.8], [7.601, 8.949, 14.409], [10.275, 9.996, 9.376], [7.389, 5.234, 14.687], [8.288, 3.016, 12.668], [8.309, 2.858, 15.338], [7.197, 1.58, 5.641], [2.959, 9.338, 10.281], [3.574, 3.493, 9.329], [0.579, 6.775, 13.247], [8.646, 0.603, 7.634], [3.562, 4.481, 10.614], [1.56, 3.396, 7.228], [2.054, 3.38, 8.773], [4.143, 8.447, 9.595], [8.798, 8.028, 15.058], [1.179, 7.714, 12.072], [1.218, 1.339, 13.003], [1.856, 6.736, 10.933], [7.62, 7.162, 7.939], [9.89, 1.242, 5.398], [4.726, 0.668, 8.724], [3.242, 9.773, 11.839], [2.025, 2.875, 13.045], [8.622, 8.436, 7.936], [9.92, 10.084, 10.971], [7.474, 6.448, 9.424], [4.065, 1.915, 9.654], [2.383, 5.354, 15.6], [9.582, 4.357, 9.18], [0.354, 4.46, 6.949], [10.416, 8.623, 11.585], [4.675, 0.869, 5.464], [4.265, 4.461, 6.633], [8.343, 10.326, 11.015], [3.661, 10.243, 6.069], [8.969, 5.684, 11.428], [8.454, 5.859, 7.355], [7.247, 3.944, 10.425], [5.608, 1.663, 7.801], [5.964, 2.038, 11.988], [6.298, 7.531, 7.052], [2.702, 4.479, 19.361], [6.844, 0.905, 23.336], [8.143, 7.414, 19.17], [5.406, 0.904, 21.811], [0.874, 1.576, 16.067], [0.162, 4.4, 21.806], [6.518, 9.653, 21.524], [9.289, 4.398, 23.275], [3.992, 6.16, 21.331], [0.156, 0.904, 21.808], [3.29, 5.676, 12.795], [5.404, 7.905, 21.816], [3.99, 9.657, 21.328], [7.992, 9.652, 22.908], [9.251, 2.644, 21.323], [3.011, 2.424, 19.492], [7.994, 6.152, 22.909], [7.995, 2.649, 22.906], [1.538, 0.447, 14.396], [10.336, 4.418, 19.689], [4.033, 7.909, 23.288], [1.774, 4.405, 17.406], [8.037, 3.771, 18.236], [9.244, 6.154, 21.324], [9.986, 6.34, 19.042], [4.532, 9.742, 18.849], [1.592, 7.904, 23.336], [9.12, 9.454, 17.6], [2.742, 6.154, 22.913], [6.356, 2.594, 18.862], [6.527, 2.652, 21.515], [10.499, 0.742, 19.711], [9.407, 6.381, 17.113], [9.734, 2.548, 18.859], [1.278, 2.652, 21.516], [6.85, 4.4, 23.336], [1.163, 9.775, 18.781], [3.245, 7.878, 15.651], [6.35, 2.001, 16.943], [2.743, 2.652, 22.91], [9.691, 1.497, 17.096], [1.436, -0.177, 16.875], [1.271, 6.154, 21.522], [2.79, 8.492, 18.807], [1.269, 9.655, 21.522], [8.434, 4.683, 16.468], [2.739, 9.655, 22.912], [9.285, 7.904, 23.279], [5.038, 7.662, 19.66], [4.473, 2.029, 16.183], [4.034, 0.904, 23.285], [4.0, 2.65, 21.327], [3.18, 6.511, 19.23], [6.519, 6.155, 21.525], [1.598, 4.401, 23.336], [0.156, 7.905, 21.808], [5.41, 4.401, 21.812], [4.296, 0.857, 14.552], [2.51, 2.749, 16.067], [6.907, 6.064, 17.105], [9.241, 9.655, 21.322], [5.728, 4.383, 19.733], [5.265, 1.007, 19.728], [6.845, 7.903, 23.339], [1.34, 2.511, 18.303], [4.195, 0.105, 17.058], [1.592, 0.907, 23.337], [2.692, 0.45, 19.388], [7.916, 7.931, 17.011], [0.209, 8.104, 19.716], [4.038, 4.403, 23.281], [9.284, 0.899, 23.281], [6.691, 9.048, 15.761], [8.202, 9.782, 19.466], [6.446, 6.188, 19.095], [6.495, 9.41, 18.294], [7.957, 1.379, 19.181], [4.099, 2.218, 12.952], [9.924, 4.581, 14.14], [6.728, -0.18, 12.155], [7.866, 0.662, 16.317], [2.678, 0.779, 12.138], [8.854, 6.508, 13.312], [4.78, 9.784, 12.232], [3.073, 9.806, 15.36], [3.959, 6.021, 17.459], [7.246, 8.249, 13.013], [7.822, 0.05, 14.111], [1.361, 6.259, 18.237], [1.563, 4.924, 13.683], [4.303, 2.815, 18.093], [10.416, 3.988, 16.886]]}, "notes_on_the_results": {"known_limit": "Where our DFT code holds a lanthanide's 4f shell in the core, it uses pslibrary's PAW files with an added f projector. That projector was set by agreement with VASP, so a repeat in VASP isn't wholly independent. "}, "run_times": ["melt and quench of 2 cells with the learned potential PET-MAD, 64 runs (164 atoms): 1,989 to 6,169 s each on 4 vCPUs (AMD EPYC, Intel Xeon).", "r²SCAN relaxation in our DFT code, 128 runs (164 atoms): 141 to 1,187 s each on 16 vCPUs (AMD EPYC, Intel Xeon).", "HSE06 single point in our DFT code, 4 runs (164 atoms): 423 to 1,317 s each on 16 vCPUs (AMD EPYC, Intel Xeon)."]}